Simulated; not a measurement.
{"formula": "Sr2CaP2", "space_group": "Cmc2_1", "property": "Raman spectrum", "method": {"name": "harmonic modes at Γ, from force constants by displacements in r²SCAN+rVV10, and Born charges and Raman tensors by perturbation theory in r²SCAN, with Placzek's formula for a powder's areas at 532 nm and 300 K, off resonance", "program": "The DFT code, with our own scripts for the modes, their symmetries and their areas", "known_error": "In our tests on 40 insulators, half of 110 measured Raman lines were met within 1.4%, and nine in ten within 7%; the line of largest area was the one that is measured strongest in 8 of 10 crystals (whose spectra we took from memory), and no efficiency was set against a measured one."}, "notes": ["Strongest means of largest area. Widths aren't calculated, and a narrow line may stand taller.", "Only a few kinds of bond are examined in naming a mode's motion, so it may also stretch others.", "Stability away from Γ wasn't calculated.", "The remaining notes are on the crystal's structure and ground state.", "The gap in r²SCAN+rVV10 is typically 20 to 30% too narrow, by our tests."], "caution": "Some of these results are doubtful; see the notes after them.", "structure": {"cell": {"a": 4.49, "b": 17.116, "c": 7.728}, "sites": [["Sr", "4a", 0, 0.0436, 0], ["Sr", "4a", 0, 0.2034, 0.3419], ["Ca", "4a", 0, 0.4033, 0.1477], ["P", "4a", 0, 0.1792, 0.7453], ["P", "4a", 0, 0.4407, 0.7902]], "relaxed_in": "r²SCAN+rVV10", "starting_structure": "a calculated one, made by putting other elements into a structure from the Materials Project or the Crystallography Open Database and relaxing it with the learned potential PET-OMat"}, "values": {"lines_allowed_by_symmetry": 27, "strongest_line_cm-1": 178, "strongest_line_percent_of_area": 13, "strongest_line_efficiency_1e-9_per_cm_per_sr": 120, "total_efficiency_1e-9_per_cm_per_sr": 890, "lines": [{"frequency_cm-1": 76, "symmetry": "A1", "area_percent_of_strongest": 22, "kinetic_energy_and_motion": "Sr 78%"}, {"frequency_cm-1": 78, "symmetry": "B1", "area_percent_of_strongest": 21, "kinetic_energy_and_motion": "Sr 93%"}, {"frequency_cm-1": 81, "symmetry": "B2", "area_percent_of_strongest": 6, "kinetic_energy_and_motion": "Sr 83%"}, {"frequency_cm-1": 84, "symmetry": "A2", "area_percent_of_strongest": "<1", "kinetic_energy_and_motion": "Sr 97%"}, {"frequency_cm-1": 91, "symmetry": "A2", "area_percent_of_strongest": 50, "kinetic_energy_and_motion": "Sr 95%"}, {"frequency_cm-1": 92, "symmetry": "A1", "area_percent_of_strongest": 27, "kinetic_energy_and_motion": "Sr 82%, P 16%"}, {"frequency_cm-1": 106, "symmetry": "A1", "area_percent_of_strongest": 97, "kinetic_energy_and_motion": "Sr 95%"}, {"frequency_cm-1": 122, "symmetry": "B2", "area_percent_of_strongest": 2, "kinetic_energy_and_motion": "Sr 84%"}, {"frequency_cm-1": 126, "symmetry": "B2", "area_percent_of_strongest": "<1", "kinetic_energy_and_motion": "Sr 71%, Ca 19%"}, {"frequency_cm-1": 141, "symmetry": "A2", "area_percent_of_strongest": 3, "kinetic_energy_and_motion": "Ca 53%, P 44%"}, {"frequency_cm-1": 144, "symmetry": "A1", "area_percent_of_strongest": 45, "kinetic_energy_and_motion": "P 43%, Ca 35%, Sr 22%"}, {"frequency_cm-1": 152, "symmetry": "B2", "area_percent_of_strongest": 5, "kinetic_energy_and_motion": "Sr 44%, P 40%, Ca 16%"}, {"frequency_cm-1": 152, "symmetry": "A2", "area_percent_of_strongest": 16, "kinetic_energy_and_motion": "P 93%"}, {"frequency_cm-1": 153, "symmetry": "B1", "area_percent_of_strongest": 4, "kinetic_energy_and_motion": "P 62%, Sr 33%"}, {"frequency_cm-1": 162, "symmetry": "B1", "area_percent_of_strongest": 2, "kinetic_energy_and_motion": "P 53%, Ca 36%"}, {"frequency_cm-1": 162, "symmetry": "A1", "area_percent_of_strongest": 14, "kinetic_energy_and_motion": "Sr 45%, Ca 28%, P 27%"}, {"frequency_cm-1": 178, "symmetry": "A1", "area_percent_of_strongest": 100, "kinetic_energy_and_motion": "P 88%"}, {"frequency_cm-1": 181, "symmetry": "B2", "area_percent_of_strongest": 39, "kinetic_energy_and_motion": "P 42%, Sr 40%, Ca 18%"}, {"frequency_cm-1": 205, "symmetry": "B2", "area_percent_of_strongest": 24, "kinetic_energy_and_motion": "P 72%, Ca 25%"}, {"frequency_cm-1": 210, "symmetry": "A1", "area_percent_of_strongest": 36, "kinetic_energy_and_motion": "P 66%, Ca 31%"}, {"frequency_cm-1": 235, "symmetry": "B2", "area_percent_of_strongest": 26, "kinetic_energy_and_motion": "P 49%, Ca 43%; stretches Ca–P"}, {"frequency_cm-1": 256, "symmetry": "A1", "area_percent_of_strongest": 44, "kinetic_energy_and_motion": "P 68%, Ca 30%; stretches Ca–P"}, {"frequency_cm-1": 260, "symmetry": "B2", "area_percent_of_strongest": 42, "kinetic_energy_and_motion": "P 71%, Ca 26%; stretches Ca–P"}, {"frequency_cm-1": 283, "symmetry": "B2", "area_percent_of_strongest": 23, "kinetic_energy_and_motion": "P 75%, Ca 23%; stretches Ca–P"}, {"frequency_cm-1": 285, "symmetry": "A1", "area_percent_of_strongest": 74, "kinetic_energy_and_motion": "P 57%, Ca 39%; stretches Ca–P"}, {"frequency_cm-1": 306, "symmetry": "B1", "area_percent_of_strongest": 8, "kinetic_energy_and_motion": "P 55%, Ca 44%; stretches Ca–P"}, {"frequency_cm-1": 306, "symmetry": "A2", "area_percent_of_strongest": 14, "kinetic_energy_and_motion": "P 56%, Ca 44%; stretches Ca–P"}], "optical_modes_by_where_symmetry_allows_them": {"Raman": "5A2", "Raman and infrared": "9A1 + 4B1 + 9B2"}, "mean_electronic_permittivity": 6.37}, "ground_state": {"method": "r²SCAN+rVV10", "program": "dft", "energy_above_hull_meV_per_atom": 23, "magnetic_order": "none"}, "notes_on_the_results": {"notes": ["The line at 106 cm⁻¹ is 97% as strong as the strongest, so a small error could make them change places.", "In the vibration at 178 cm⁻¹, with the largest move of an atom taken as 0.1 Å, the first-order changes of length include +0.01 to +0.04 Å for Ca–P (2.76 to 2.89 Å long, and changing most at 2.89) and −0.08 to +0.11 Å for Sr–P (3.04 to 3.36 Å long, and changing most at 3.14).", "For the three strongest lines, the sites with at least 15% of the kinetic energy are: P1 (74%) in the A1 line at 178 cm⁻¹; Sr2 (48%) and Sr1 (47%) in the A1 line at 106 cm⁻¹; P1 (42%) and Ca (39%) in the A1 line at 285 cm⁻¹. An element's sites are numbered in the structure's order.", "With a least direct gap of only 1.70 eV in r²SCAN+rVV10, the Raman strengths are rough, and in our test a gap of 1.2 eV gave ZnO the wrong strongest line. They grow fast as a gap narrows, so any error in the gap shows in them, and a laser of 2.33 eV that is near the real gap, or above it, gives other strengths, by resonance.", "Polar modes are given at their transverse frequencies, with only the Raman area that is scattered within about 15 cm⁻¹ of those. Their longitudinal and oblique waves scatter at other frequencies, up to 346 cm⁻¹, and are left out of the lines, the total and the shares."]}, "run_times": {"this_property": ["r²SCAN+rVV10 finite-difference Γ-point phonons with their ground state (10 atoms, 48 k-points): 53 s on 16 vCPUs (AMD EPYC).", "r²SCAN DFPT permittivity and Born charges with their ground state (10 atoms, 48 k-points, 384-point k-mesh for the density and further k-points of its own for the field's response): 58 s on 16 vCPUs (AMD EPYC).", "r²SCAN DFPT Raman tensors and χ⁽²⁾ with their ground state (10 atoms, 75 k-points, 486-point k-mesh for the density and further k-points of its own for the field's response): 5.5 min on 16 vCPUs (AMD EPYC).", "Together these used 2.0 vCPU-hours."]}}